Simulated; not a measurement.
{"formula": "Mg2TeSe", "space_group": "P3m1", "property": "point defect", "of": {"defect": "Gd on Mg's site", "site": ["Mg", "1a", 0, 0, 0]}, "method": {"name": "HSE06 supercell at one k-point, with the atoms held where r²SCAN+rVV10 left them after a search in PBEsol, and corrected for its size, with the 4f electrons of Gd held in the core, as many as Gd³⁺ has", "program": "VASP 6.6.1, with our DFT code for the band gap and the permittivities, and pydefect 0.10.1 for the correction", "known_error": "This sort of defect wasn't checked systematically, but donors' levels deeper than 0.1 eV were 0.3 eV from measured ones on average, and anion vacancies' 0.5 eV; any level at which the 4f shell of Gd gains or loses an electron is missing, and so is any charge that needs one."}, "notes": ["Charges from +1 to −3 were calculated, in a supercell of 48 atoms whose images lie 11.3 Å apart. There, at one mean-value k-point, away from Γ, VASP relaxed 22 defect structures with PBEsol, and then, with r²SCAN+rVV10, the best at each charge that the defect held. A relaxation stops, often at its first step in the second functional, once it is predicted to gain under 4 meV more in the first or 8 meV in the second, and that gain is counted. One that runs out of steps may have up to 50 meV left. The size correction (after Kumagai and Oba) uses a static permittivity of 7.0 to 7.5 by axis. Of two sites it is on the one that is lowest at a charge of +1, by 0.50 eV in PBEsol. Its other charges were started only there, and on another site its levels may differ.", "The 4f electrons of Gd are held in the core, so any band edge, level or trapping that they would bring is left out.", "Only the nearest neighbours are listed, so longer bonds may be left out.", "The remaining notes are on the crystal's structure and ground state.", "The gap in r²SCAN+rVV10 is typically 20 to 30% too narrow, by our tests.", "With spin–orbit coupling a gap in r²SCAN+rVV10 is usually too narrow, so it needn't be nearer the real one than the gap without."], "caution": "Some of these results are doubtful; see the notes after them.", "values": {"host_band_gap_eV": 2.67, "stable_charges": [1, 0], "further_charges_may_be_stable": true, "transition_levels": [{"charges": "+1/0", "above_valence_band_eV": 2.6, "below_conduction_band_eV": 0.06, "kind": "shallow donor"}]}, "structure": {"cell": {"a": 4.38, "c": 7.116}, "sites": [["Mg", "1a", 0, 0, 0], ["Mg", "1b", "1/3", "2/3", 0.4598], ["Te", "1a", 0, 0, 0.6073], ["Se", "1b", "1/3", "2/3", 0.0989]], "relaxed_in": "r²SCAN+rVV10", "starting_structure": "a calculated one from the Alexandria database"}, "ground_state": {"method": "r²SCAN+rVV10", "program": "our DFT code", "energy_above_hull_meV_per_atom": 35, "magnetic_order": "none"}, "notes_on_the_results": {"notes": ["VASP then ran HSE06 on two of the defect's structures and on the perfect cell, with the atoms held. Those are the states that were stable in r²SCAN or might become so, and the hybrid hasn't tested any other charge. The valence-band top is the perfect cell's highest level, moved by r²SCAN's step from its k-point to the true top, and the gap of 2.7 eV is HSE06's by our DFT code. These values leave out spin–orbit coupling, which narrows the ground state's gap by 0.26 eV.", "As the Fermi level rises through the gap, the defect's charge goes from +1 to 0. (+1/0) is shallow: no deeper state of its electron was found, and a hydrogen-like model with a calculated band mass of 0.23 free-electron masses binds it by roughly 0.061 eV. No negative state was found to be stable in the gap (but no starting structure put a second electron into the first one's distortion).", "Counting from the valence-band top, the study from r²SCAN+rVV10's energies, in the same gap, has (+1/0) at 2.44 eV. That study's energy at a charge of 0 isn't plain r²SCAN's, whose self-interaction tends to spread a carrier. The trapped electron's energy is taken from its orbital, as calculated in the same structure without that carrier.", "At a charge of +1, it has 3 Se at 2.81 Å and 2 Te at 3.09 to 3.40 Å, where Mg had 3 Se at 2.63 Å and 1 Te at 2.79 Å, and lies 0.6 Å off the site.", "A shallow level's depth isn't the hybrid's own, since the model takes its mass and permittivity from the study in r²SCAN. HSE06 often makes so wide a gap too narrow, by a few tenths of an eV or, in the widest, by over 2 eV, so levels may lie further from one edge or both than is given, and one just inside the true gap may be missed.", "The remaining notes are on the crystal's structure and ground state.", "Another structure of this formula, one from Alexandria in space group I-42d, lies 12 meV per atom below the crystal."]}, "run_times": {"this_property": ["Our DFT code, r²SCAN single point, 2 runs (4 atoms): 6 s (108 k-points) and 11 s (450 k-points) on 4 vCPUs (AMD EPYC).", "Our DFT code, r²SCAN single point with band energies, 2 runs (4 atoms, 108 k-points): 6 s (bands at 7 k-points) and 11 s (bands at 68 k-points) on 4 vCPUs (AMD EPYC).", "Our DFT code, HSE06 single point (4 atoms, 108 k-points): 12 s on 16 vCPUs (AMD EPYC).", "Our DFT code, r²SCAN single point with band energies (4 atoms, 196 k-points, bands at 4 k-points): 8 s on 4 vCPUs (Intel Xeon).", "Our DFT code, r²SCAN DFPT Γ-point phonons, permittivity and Born charges with their ground state (4 atoms, 144 k-points, further k-points of its own for the field's response): 42 s on 4 vCPUs (AMD EPYC).", "pydefect, finite-size charge corrections, 31 runs: 2 to 5 s each on 4 vCPUs, summing to 74 s.", "Its runs, timed or not, include those on the perfect crystal, and the semilocal search for the defect's structures."]}}